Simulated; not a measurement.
{"material": "amorphous Si₃N₄", "defect": "interstitial Mg", "method": "These results are calculated by density functional theory, in the hybrid HSE06 unless a key names another functional. The film is modelled by 6 periodic cells, with no surface, which were chosen from 32 for a low energy, a wide gap and few dangling bonds. First learned NEP potentials quenched them from the melt at about 20 K/ps and a chosen density, with springs against gas molecules, and the learned PET-MAD-S 1.6 annealed those. r²SCAN then aged each by keeping whichever of over 100 local disturbances lowered it, and r²SCAN+rVV10 relaxed it to zero stress. Plain r²SCAN then relaxed its atoms once more. Each site is a random hollow of a cell. The film only relaxes about the defect, and isn't melted or annealed with it, so an impurity that was there during growth may be bonded otherwise. The search can move the defect by a bond or more, and to another place at each charge. Our plane-wave PAW DFT code relaxed each charge at fixed volume and spin, first in r²SCAN (500 eV) from distorted starts and from the neighbouring charges' structures, and then in HSE06 (450 eV) from the best of those, at Γ. Spin–orbit coupling and zero-point motion are left out. Charged cells have Kumagai and Oba's correction, and vertical levels that of Gake et al., both in our own code, with the film's dielectric constants from perturbation theory in r²SCAN, at Γ in one to three of its cells.", "known_error": "In our tests, mostly on vacancies, H and main-group guests in oxides and nitrides, a site's thermodynamic level in HSE06 moved by 0.05 eV in VASP at the same structures (root mean square), by 0.2 in a cell four times as large, and by 0.2 with 60% more starts, which moved a mean of six sites by 0.1. Most hardly moved, and a few by 1 eV or more. Those starts moved HSE06's vertical levels by 0.4 eV, and formation energies in both HSE06 and r²SCAN by 0.2, apart from two sites in Si₃N₄. Where we compared them, HSE06's gaps of such cells lay from about 1.5 eV under measured ones (SiO₂ and AlN) to about 1 over (Nb₂O₅), so whether a level near an edge is in a real film's gap isn't settled.", "check_against_measurements": "We found no measured level of an identified defect in an amorphous nitride. In HSE06, eleven vertical levels in amorphous oxides were 0.9 eV from measured absorption, photoemission and detrapping energies (root mean square), which misses our bar of 0.6, though an absorption also has the attraction that these leave out. The error in a change was 1.2 eV, against 2.1 for predicting none. HSE06's thermodynamic levels in two silicate glasses failed against redox potentials in melts: under 80% of pairs were in order, and changes were worse than predicting none. A melt compensates each charge and these cells don't, and the errors follow the defect's charge, by about 1 eV for each unit.", "definitions": "A level is the Fermi level at which two relaxed charges are equal in energy, whatever barrier lies between them. A vertical level keeps the atoms of its first charge, and has no attraction between electron and hole. Each method's edges are its own highest filled and lowest empty levels of the same cell with nothing added. They can be tail states, and they and the film's own traps can lie on the miscoordinated atoms that a fast quench leaves. U is the level at which a charge gains an electron less that at which it loses one. It is given only at sites where every carrier is on or beside the defect, and the spin on the Mg changes in both steps with no bond between anions made or broken, so its mean needn't be the difference of the mean levels. A carrier counts as spread if under about half of it lies in a sphere of 15 atoms' volume. So small a cell can't hold a shallow, hydrogen-like state. A state with no unpaired electron is spin-restricted. Each method has its own state of each charge, which is the lowest that it found, except that one with a spread carrier has to be 0.7 eV lower to count, and one with a carrier trapped elsewhere 0.5 eV. Charges that weren't tried can be lower, as the film itself can trap further carriers. A bond is any contact within 0.45 Å of the covalent radii's sum that no third atom bridges at over 80°. Formation energies have the Fermi level at the method's own valence edge, and exchange atoms with hcp Mg. They leave out what the glass itself gained, where undoing the defect shows a gain. If the Mg held all the change, its formal valence would be the charge. An atom's spin or share is that in its Voronoi cell.", "charges_tried": ["+2", "+1", "0"], "site": "1 of 6", "place_angstrom": [6.75, 2.11, 3.91], "the_host_cells_atoms_by_number_of_bonds_in_r2scan": {"N": {"2": 2, "3": 59, "4": 3}, "Si": {"4": 47, "5": 1}}, "structure_before_relaxing_made_from_the_r2scan_host": {"lattice_angstrom": [[10.575, -0.064, 0.261], [-0.064, 10.598, 0.263], [0.263, 0.264, 11.013]], "positions_angstrom": {"N1": [5.86, 10.84, 11.1], "N2": [1.04, 10.21, 10.11], "N3": [1.37, 6.85, 0.72], "N4": [6.43, 2.37, 1.78], "N5": [6.8, 9.66, 8.43], "N6": [8.39, 6.2, 10.45], "N7": [9.11, 1.7, 3.11], "N8": [3.41, 5.21, 10.64], "N9": [2.42, 2.71, 6.55], "N10": [6.67, 8.37, 11.04], "N11": [2.14, 8.82, 8.37], "N12": [4.31, 4.57, 7.54], "N13": [10.57, 7.93, 3.21], "N14": [2.46, 6.14, 8.75], "N15": [5.8, 4.85, 0.33], "N16": [7.61, 4.13, 3.67], "N17": [10.26, 10.36, 1.89], "N18": [6.0, 1.8, 7.98], "N19": [4.03, 0.7, 6.29], "N20": [7.78, 2.88, 6.27], "N21": [1.61, 2.52, 3.01], "N22": [7.38, 2.46, 10.07], "N23": [0.66, 5.0, 5.82], "N24": [8.38, 9.47, 3.97], "N25": [6.26, 0.21, 5.34], "N26": [8.85, 6.24, 7.53], "N27": [10.48, 2.3, 5.57], "N28": [8.78, 1.52, 8.12], "N29": [8.35, 6.68, 4.36], "N30": [3.2, 0.76, 8.81], "N31": [2.04, 1.33, 0.42], "N32": [7.31, 10.53, 1.84], "N33": [10.16, 8.44, 5.83], "N34": [1.06, 0.19, 6.83], "N35": [1.49, 5.61, 3.24], "N36": [4.04, 6.52, 1.69], "N37": [0.43, 5.0, 10.42], "N38": [5.37, 7.15, 4.33], "N39": [10.44, 2.09, 10.45], "N40": [3.53, 3.65, 1.97], "N41": [6.86, 6.54, 2.11], "N42": [10.54, 3.8, 8.13], "N43": [7.3, 8.27, 6.18], "N44": [0.49, 6.99, 7.58], "N45": [6.46, 5.39, 5.93], "N46": [9.54, 5.72, 2.01], "N47": [3.12, 4.54, 4.73], "N48": [3.68, 8.89, 10.78], "N49": [2.29, 3.32, 9.22], "N50": [8.63, 10.54, 10.34], "N51": [7.07, 4.43, 8.45], "N52": [9.64, 9.11, 8.41], "N53": [4.94, 8.86, 2.1], "N54": [4.69, 2.59, 10.42], "N55": [8.99, 0.14, 5.95], "N56": [4.15, 0.78, 2.23], "N57": [5.3, 2.98, 5.49], "N58": [2.66, 7.0, 5.89], "N59": [3.76, 9.32, 4.57], "N60": [6.28, 6.78, 8.38], "N61": [2.3, 9.06, 2.24], "N62": [4.75, 8.52, 6.75], "N63": [8.3, 3.71, 0.99], "N64": [0.56, 10.64, 4.13], "Si65": [5.8, 1.62, 9.67], "Si66": [0.72, 9.53, 2.73], "Si67": [7.63, 9.87, 5.49], "Si68": [2.42, 4.09, 3.21], "Si69": [3.72, 9.75, 2.94], "Si70": [4.95, 8.96, 0.35], "Si71": [2.12, 7.3, 7.59], "Si72": [2.7, 9.78, 9.67], "Si73": [0.77, 0.85, 11.01], "Si74": [4.17, 4.9, 0.93], "Si75": [7.39, 2.81, 8.03], "Si76": [10.58, 10.13, 5.98], "Si77": [6.89, 6.89, 5.23], "Si78": [8.92, 1.62, 9.87], "Si79": [9.34, 8.07, 4.35], "Si80": [0.84, 3.38, 6.35], "Si81": [9.26, 5.02, 0.46], "Si82": [5.87, 5.29, 7.54], "Si83": [10.4, 5.42, 7.49], "Si84": [5.35, 7.23, 2.63], "Si85": [7.79, 5.95, 8.82], "Si86": [7.97, 2.89, 2.5], "Si87": [0.63, 3.56, 9.45], "Si88": [6.81, 3.87, 5.22], "Si89": [6.26, 8.34, 7.6], "Si90": [1.91, 5.74, 4.95], "Si91": [9.7, 7.76, 7.34], "Si92": [5.56, 1.5, 6.33], "Si93": [8.32, 10.19, 8.65], "Si94": [6.71, 3.36, 0.37], "Si95": [8.81, 0.06, 2.5], "Si96": [3.34, 4.7, 8.97], "Si97": [7.46, 9.94, 11.36], "Si98": [8.1, 5.7, 3.0], "Si99": [3.16, 2.06, 9.98], "Si100": [0.45, 6.52, 2.19], "Si101": [6.74, 6.39, 0.4], "Si102": [1.89, 6.0, 10.43], "Si103": [9.05, 1.78, 6.37], "Si104": [2.88, 2.01, 1.82], "Si105": [3.81, 3.69, 6.05], "Si106": [0.2, 1.76, 3.68], "Si107": [4.66, 10.0, 5.84], "Si108": [2.61, 1.06, 7.12], "Si109": [0.65, 9.73, 8.48], "Si110": [2.79, 7.73, 1.17], "Si111": [4.08, 7.78, 5.33], "Si112": [5.81, 0.81, 1.54], "Mg113": [6.75, 2.11, 3.91]}}, "gap_in_hse06_ev": 4.44, "gap_in_r2scan_ev": 3.48, "levels": [{"charges": "+2/+1", "above_valence_edge_in_hse06_ev": 2.44, "below_conduction_edge_in_hse06_ev": 1.99, "above_valence_edge_in_r2scan_ev": 1.7, "notes_on_hse06": ["Here a carrier lies mainly on the film's atoms beyond the defect's first neighbours at charge +1, in a trap that the film has anyway or that the defect made."]}, {"charges": "+1/0", "above_valence_edge_in_hse06_ev": 2.33, "below_conduction_edge_in_hse06_ev": 2.11, "above_valence_edge_in_r2scan_ev": 1.71, "notes_on_hse06": ["Here a carrier lies mainly on the film's atoms beyond the defect's first neighbours at charge +1 and 0, in a trap that the film has anyway or that the defect made."]}, {"charges": "+2/0", "above_valence_edge_in_hse06_ev": 2.39, "below_conduction_edge_in_hse06_ev": 2.05, "above_valence_edge_in_r2scan_ev": 1.71, "notes_on_hse06": ["Here a carrier lies mainly on the film's atoms beyond the defect's first neighbours at charge 0, in a trap that the film has anyway or that the defect made."]}], "states_in_hse06": [{"charge": "+2", "unpaired_electrons": 0, "lowest_of_the_charges_tried_at_fermi_levels": "below 2.39 eV", "formation_energy_in_r2scan_ev": -3.24, "correction_included_in_hse06_ev": 1.18, "bonds_of_the_added_Mg": "N at 2.08, N at 2.10, N at 2.12, N at 2.25 Å", "unpaired_electrons_tried_in_either_method": [0], "starts": {"HSE06": 1, "r²SCAN": 7}, "largest_force_ev_per_angstrom": 0.019, "relaxed_positions_of_atoms_that_moved_over_0.15_angstrom": {"Mg113": [4.99, 2.68, 3.33]}}, {"charge": "+1", "unpaired_electrons": 1, "carriers": "some trapped elsewhere in the film", "formation_energy_in_r2scan_ev": -1.53, "correction_included_in_hse06_ev": 0.41, "bonds_of_the_added_Mg": "N at 2.06, N at 2.12, N at 2.15, N at 2.18 Å", "atoms_with_most_spin": [{"atom": "Si112", "spin": 0.52, "from_the_added_atom_angstrom": 2.8, "bonds": "N at 1.73, N at 1.78, N at 1.93 Å"}, {"atom": "N56", "spin": 0.11, "from_the_added_atom_angstrom": 2.1, "bonds": "Si at 1.70, Si at 1.71, Mg at 2.06 Å"}], "other_minima": [{"uncorrected_energy_over_this_in_hse06_ev": 0.92, "unpaired_electrons": 1, "carriers": "on or beside the defect"}], "unpaired_electrons_tried_in_either_method": [1], "starts": {"HSE06": 2, "r²SCAN": 13}, "largest_force_ev_per_angstrom": 0.039, "relaxed_positions_of_atoms_that_moved_over_0.15_angstrom": {"N21": [1.42, 2.65, 2.94], "N32": [7.6, 10.44, 1.62], "N50": [8.68, 10.52, 10.17], "N56": [3.78, 0.91, 2.51], "Si93": [8.37, 10.22, 8.47], "Si97": [7.53, 9.88, 11.17], "Si104": [2.66, 2.0, 1.83], "Si112": [6.11, 0.55, 1.63], "Mg113": [4.9, 2.45, 3.3]}}, {"charge": "0", "unpaired_electrons": 0, "carriers": "some trapped elsewhere in the film", "lowest_of_the_charges_tried_at_fermi_levels": "above 2.39 eV", "formation_energy_in_r2scan_ev": 0.18, "bonds_of_the_added_Mg": "N at 2.02, N at 2.14, N at 2.18, N at 2.25 Å", "trapped_pairs": [{"what": "a pair of electrons", "mainly_on": [{"atom": "Si112", "share": 0.42, "from_the_added_atom_angstrom": 2.7, "bonds": "N at 1.77, N at 1.83, N at 2.13 Å"}, {"atom": "N56", "share": 0.1, "from_the_added_atom_angstrom": 2.0, "bonds": "Si at 1.66, Si at 1.68, Mg at 2.02 Å"}]}], "unpaired_electrons_tried_in_either_method": [0, 2], "starts": {"HSE06": 1, "r²SCAN": 18}, "largest_force_ev_per_angstrom": 0.04, "relaxed_positions_of_atoms_that_moved_over_0.15_angstrom": {"N17": [10.42, 10.46, 1.95], "N20": [7.56, 2.74, 6.17], "N21": [1.33, 2.73, 2.94], "N28": [8.84, 2.02, 8.11], "N32": [7.71, 10.44, 1.55], "N50": [8.64, 10.6, 10.01], "N52": [9.7, 8.94, 8.45], "N55": [8.9, 0.08, 6.3], "N56": [3.52, 0.91, 2.65], "N57": [5.21, 2.95, 5.31], "Si93": [8.36, 10.0, 8.4], "Si97": [7.54, 9.93, 11.1], "Si104": [2.56, 2.01, 1.86], "Si112": [6.22, 0.51, 1.82], "Mg113": [4.87, 2.29, 3.26]}}]}